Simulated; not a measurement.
{"formula": "LaZn3In", "space_group": "Cmme", "property": "orbital make-up of the electronic states", "method": {"name": "r²SCAN, with Löwdin's projections of the states", "program": "our DFT code", "known_error": "In our tests on 61 crystals, our DFT code and VASP agreed within 0.05 eV on a centre and 1 point on a share nine times in ten, but another choice of orbitals often changes a share by 10 to 60% of itself, and typically moves a centre by 0.1 eV, or by 0.3 for an early metal's d and 0.7 for a metal's p."}, "notes": ["Our DFT code projects the states on free atoms' orbitals, made orthogonal by Löwdin's method, and our own script averages over energy, so counts and shares are approximate.", "A shell's centre is the mean energy of the middle 80% of its filled states, over all its element's atoms, and its marks are the means around their 10% and 90% points. Its count includes its share of the bonds, so a formally empty shell has one too.", "In our tests against measurement (in arXiv:1505.05245 and arXiv:2007.11150), r²SCAN put the d states of Zn and Cd 1.6 to 3.2 eV too high.", "Energies are from the Fermi level, and states are counted down to −12 eV, or −17 for La 5d, Zn 3d, In 5s and In 5p. A shell may have gaps between its marks, so its centre is a mean and needn't be a level. Weight in a distant band can pull a mark far out, and the centre too.", "Densities of states are of both spins, and are converged to about 5%, except beside narrow peaks and in dips. Those at the Fermi level are averaged over about 0.1 eV, so beside a steep edge they take in its tail.", "The rest of the states lies in shells that aren't named, such as most elements' outer s, or in no orbital, as between the atoms. Most metals' empty p shells aren't projected on, so their neighbours' counts and shares take in part of that weight.", "The d shell of La is wide enough to take in part of the neighbours' states, so its weight in the filled states and at the Fermi level can be too high.", "The f shell of La is empty in the free atom, so its count is mixed in from other states, and its weight in the filled states and at the Fermi level depends much on the projection.", "These states are calculated without spin–orbit coupling, which would split In 5p."], "values": {"filled_shells": {"La 5d": {"electrons_per_atom": 2.6, "centre_eV": -1.79, "lower_mark_eV": -5.9, "upper_mark_eV": -0.2}, "La 4f": {"electrons_per_atom": 0.1, "centre_eV": -1.38, "lower_mark_eV": -4.7, "upper_mark_eV": -0.2}, "Zn 3d": {"electrons_per_atom": 10.0, "centre_eV": -7.28, "lower_mark_eV": -7.7, "upper_mark_eV": -6.8}, "In 5s": {"electrons_per_atom": 1.3, "centre_eV": -5.64, "lower_mark_eV": -8.5, "upper_mark_eV": -2.0}, "In 5p": {"electrons_per_atom": 2.8, "centre_eV": -2.59, "lower_mark_eV": -6.8, "upper_mark_eV": -0.5}}, "states_at_the_fermi_level_per_eV_per_atom": 0.42, "mean_states_per_eV_per_atom_in_ranges_from_the_fermi_level": {"−1.5 to 0 eV": 0.56, "−0.3 to 0 eV": 0.51, "0 to 0.3 eV": 0.36, "0 to 1.5 eV": 0.3}, "shares_at_the_fermi_level_percent": {"La 5d": 50, "In 5p": 15, "La 4f": 4, "Zn 3d": 1, "In 5s": 1, "the rest": 28}, "states_at_the_fermi_level_per_eV_per_atom_of_its_element": {"La 5d": 1.04, "La 4f": 0.089, "Zn 3d": 0.01, "In 5s": 0.028, "In 5p": 0.32}}, "structure": {"cell": {"a": 6.244, "b": 10.834, "c": 6.208}, "sites": [["La", "4g", 0, 0.25, 0.2515], ["Zn", "4a", 0.25, 0, 0], ["Zn", "8m", 0, 0.1366, 0.7746], ["In", "4b", 0.25, 0, 0.5]], "relaxed_in": "r²SCAN", "starting_structure": "a calculated one from the Alexandria database"}, "ground_state": {"method": "r²SCAN", "program": "our DFT code", "energy_above_hull_meV_per_atom": 1, "magnetic_order": "none"}, "notes_on_the_results": {"notes": ["Within 1.5 eV of the Fermi level the density of states, per eV and atom and averaged over about 0.1 eV, is highest (0.73) at −0.80 eV. It stays above half of that from −1.43 to +0.13 eV. Within 1.5 eV of the Fermi level it is lowest (0.18) at +1.30 eV."]}, "run_times": {"this_property": ["Our DFT code, r²SCAN single point with density of states (10 atoms, 294 k-points, 1,584-point k-mesh for the density of states): 31 s on 16 vCPUs (AMD EPYC)."]}}